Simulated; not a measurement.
{"formula": "BiSbTe2", "space_group": "P3m1", "property": "orbital make-up of the electronic states", "method": {"name": "r²SCAN+rVV10, with Löwdin's projections of the states", "program": "our DFT code", "known_error": "In our tests on 61 crystals, our DFT code and VASP agreed within 0.05 eV on a centre and 1 point on a share nine times in ten, but another choice of orbitals often changes a share by 10 to 60% of itself, and typically moves a centre by 0.1 eV, or by 0.3 for an early metal's d and 0.7 for a metal's p."}, "notes": ["Our DFT code projects the states on free atoms' orbitals, made orthogonal by Löwdin's method, and our own script averages over energy, so counts and shares are approximate.", "A shell's centre is the mean energy of the middle 80% of its filled states, over all its element's atoms, and its marks are the means around their 10% and 90% points. Its count includes its share of the bonds, so a formally empty shell has one too.", "Energies are from the Fermi level, and states are counted down to −17 eV. A shell may have gaps between its marks, so its centre is a mean and needn't be a level. Weight in a distant band can pull a mark far out, and the centre too.", "Densities of states are of both spins, and are converged to about 5%, except beside narrow peaks and in dips. Those at the Fermi level are averaged over about 0.1 eV, so beside a steep edge they take in its tail.", "The rest of the states lies in shells that aren't named, such as most elements' outer s, or in no orbital, as between the atoms.", "These states are calculated without spin–orbit coupling, which would split Bi 6p, Sb 5p and Te 5p."], "caution": "The crystal's structure or ground state is in some doubt; see the notes after the results.", "values": {"filled_shells": {"Bi 6s": {"electrons_per_atom": 1.9, "centre_eV": -11.41, "lower_mark_eV": -13.5, "upper_mark_eV": -5.5}, "Bi 6p": {"electrons_per_atom": 2.8, "centre_eV": -3.83, "lower_mark_eV": null, "upper_mark_eV": -1.7}, "Sb 5s": {"electrons_per_atom": 1.9, "centre_eV": -9.33, "lower_mark_eV": -12.7, "upper_mark_eV": -3.2}, "Sb 5p": {"electrons_per_atom": 2.9, "centre_eV": -3.76, "lower_mark_eV": null, "upper_mark_eV": -1.6}, "Te 5s": {"electrons_per_atom": 1.9, "centre_eV": -11.61, "lower_mark_eV": -13.2, "upper_mark_eV": -7.8}, "Te 5p": {"electrons_per_atom": 4.3, "centre_eV": -3.12, "lower_mark_eV": -6.1, "upper_mark_eV": -1.3}}, "states_at_the_fermi_level_per_eV_per_atom": 0.006, "mean_states_per_eV_per_atom_in_ranges_from_the_fermi_level": {"−1.5 to 0 eV": 0.3, "−0.3 to 0 eV": 0.022, "0 to 0.3 eV": 0.024, "0 to 1.5 eV": 0.65}, "shares_at_the_fermi_level_percent": {"Sb 5p": 39, "Te 5p": 23, "Bi 6p": 20, "Te 5s": 9, "Sb 5s": 4, "Bi 6s": 3, "the rest": 2}, "states_at_the_fermi_level_per_eV_per_atom_of_its_element": {"Bi 6s": 0.001, "Bi 6p": 0.005, "Sb 5s": 0.001, "Sb 5p": 0.01, "Te 5s": 0.001, "Te 5p": 0.003}}, "structure": {"cell": {"a": 4.308, "c": 25.653}, "sites": [["Bi", "1a", 0, 0, 0], ["Bi", "1a", 0, 0, 0.2541], ["Bi", "1b", "1/3", "2/3", 0.5958], ["Sb", "1a", 0, 0, 0.4152], ["Sb", "1a", 0, 0, 0.8389], ["Sb", "1c", "2/3", "1/3", 0.6594], ["Te", "1b", "1/3", "2/3", 0.0686], ["Te", "1b", "1/3", "2/3", 0.3376], ["Te", "1b", "1/3", "2/3", 0.7734], ["Te", "1c", "2/3", "1/3", 0.1858], ["Te", "1c", "2/3", "1/3", 0.4812], ["Te", "1c", "2/3", "1/3", 0.9179]], "relaxed_in": "r²SCAN+rVV10", "starting_structure": "a calculated one from the Materials Project"}, "ground_state": {"method": "r²SCAN+rVV10", "program": "our DFT code", "energy_above_hull_meV_per_atom": 51, "magnetic_order": "none"}, "notes_on_the_results": {"notes": ["Part of Bi 6p lies far down, among the s bands, which pull its lower mark down to −9.0 eV, so that isn't given as a value.", "Part of Sb 5p lies far down, among the s bands, which pull its lower mark down to −8.8 eV, so that isn't given as a value.", "Within 1.5 eV of the Fermi level the density of states, per eV and atom and averaged over about 0.1 eV, is highest (0.96) at +0.90 eV. Within 1.5 eV of the Fermi level it is lowest (0.003) at +0.05 eV.", "The remaining notes are on the crystal's structure and ground state.", "The ground state's bands, in r²SCAN+rVV10, touch or overlap only slightly, and that functional can close a real gap.", "Spin–orbit coupling takes the ground state's density of states at the Fermi level from 0.01 to 0.05 per eV per atom."]}, "run_times": {"this_property": ["Our DFT code, r²SCAN+rVV10 single point with density of states (12 atoms, 192 k-points, 972-point k-mesh for the density of states): 66 s on 16 vCPUs (AMD EPYC)."]}}